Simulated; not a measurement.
{"what": "The passage of one Cl atom through graphene with a six-atom hole (one ring) whose 6 rim atoms each carry one F.", "series": ["Non-metal atoms through graphene with a six-atom hole (one ring) whose 6 rim atoms each carry one F (the atom changes)", "Cl atoms through openings in graphene (the opening changes)"], "method": "Plane-wave PAW DFT in VASP 6.6.1, with Gaussian smearing of 0.05 eV, and a correction of the energy for the cell's dipole. Structures, and every value that names no other method, are from r²SCAN+rVV10 on a shifted 2×2 k-mesh, at its own lattice constant. Structures, paths and vibrations are on quicker settings (450 eV, coarser grids and softer datasets), and the values under energies are single points at 500 eV. At each minimum and top the next lower total moment was tried too. So was the next higher, if the free guest and the empty sheet have that much, if moments were opposed, or if the gap for turning a spin was under 1.2 eV. Where a low-lying state had two or more unpaired electrons on separate atoms, one start with those opposed was tried as well. The values of HSE06+D3(BJ), rev-vdW-DF2, RPBE+D3(0) are single points at those structures, from r²SCAN+rVV10's lowest spin state and any of another total within 0.4 eV, and not their own minima or saddles. D3 is added by the library dftd3, with no three-body term. Each value under energies includes the change that r²SCAN+rVV10 gave on a shifted 4×4 k-mesh. The periodic cell is neutral, with one guest, and the sheet free-standing, with no substrate or field. Spin is collinear, with no spin–orbit coupling. Energies are static, with no zero-point or thermal terms, except where they say so.", "search": "The learned potential PET-MAD-S 1.6 proposed the structures: it dropped the atom on up to ten spots of each face (or of one, where they're alike) and put it at 16 random places in the sheet, all within 2.3 Å of the defect's middle, and relaxed 4 ways through, of which 2 had their minima relaxed in DFT. The minima and tops given here were then relaxed in r²SCAN+rVV10, with every atom free and the cell fixed, by our own optimiser. A hop's images were roughly relaxed across it, each with a spring to its proposed place, and its saddle was then converged with no spring. A saddle's order was tested only in the guest's own vibrations. The atom was also dropped into the widest channel in r²SCAN+rVV10 itself, and straight over the potential's best landing if that lay within the sheet and no other drop had reached it. The path is the lowest over all those hops, which may be joined through copies by symmetry. Hops that looked far lower than the highest weren't climbed. No path was tried on which the atom stays behind in place of one of the sheet's, or carries one away, so a lower route may exist.", "lab_check": "This kind missed its only measured barrier: r²SCAN+rVV10 gives 4.2 eV for H through flat graphene, four times the 1.0 eV that one lab infers for it (Sun et al., arXiv:1912.09220), perhaps of another process. H's binding to graphene is within 3% of a value inferred from its lifetime on graphite, and Si's bond in graphene's vacancy within 4% of its imaged length. Six of seven observed sites or moments are right. The exception is H on h-BN, which is seen on B in a thin film, and here rests unbonded. Nothing is checked for the chalcogenides, or for a barrier at a defect.", "known_errors": "The search can miss a lower path or minimum. Two random cases that were searched again, harder and from another seed, gave the same within 1 meV, which is too few to say how often. The cell's size is still untested for atoms. The other functionals are at the main one's lattice constant, so part of their spread is strain. In graphene and h-BN, RPBE gains about 0.8 eV for each Å by which the sheet's bonds lengthen in all, which can be most of a low barrier, and rev-vdW-DF2 a third of that. ", "definitions": "A minimum counts if the guest has pulled none of the sheet's atoms from its place and lies within 3.1 Å of the defect's axis, or else only where no other was found. A landing is the lowest such one that an atom dropped from that side relaxed into, which can lie within the sheet, or any lower one on the paths at over 0.5 Å from the middle on that side, if the way from there has the same top. A barrier is the path's top over that landing, so it leaves out the energy to get away again afterwards. The binding energy is the free atom's and the empty sheet's, less that of the deepest minimum that counts, which needn't lie on the path. A height is over the sheet's middle plane, as that lies about the atom. ", "doubts": ["Some of these results are doubtful; see the notes after them."], "empty_sheet": {"cell": "C66F6", "lattice_constant_A": 2.456, "faces_are_alike": true, "widest_straight_channel_radius_to_the_nuclei_A": 1.73, "buckling_A": 0.47, "cell_moment_muB": 0, "about": "It was relaxed from the lowest form that an earlier search, in our DFT code, had found from starts near the plain cut. One whose atoms have hopped to other sites could be lower.", "largest_move_as_the_opening_relaxed_A": 0.26}, "free_atom_moment_muB": {"r²SCAN+rVV10": 1.0, "HSE06+D3(BJ)": 1.0, "rev-vdW-DF2": 1.0, "RPBE+D3(0)": 1.0}, "outcome": "There is no barrier to give, as no path gave a reliable top. The roughly relaxed images of a path with no reliable top rise to about 2.4 eV over the upper landing, in r²SCAN+rVV10 on the quicker settings, though they may have skipped a higher point, or lie over a lower way.", "energies": {"binding_energy_eV": {"r²SCAN+rVV10": 0.94, "HSE06+D3(BJ)": 0.81, "rev-vdW-DF2": 1.02, "RPBE+D3(0)": 0.79}, "deepest_minimum_over_half_a_molecule_of_Cl₂_eV": {"r²SCAN+rVV10": 0.35, "HSE06+D3(BJ)": 0.51, "rev-vdW-DF2": 0.4, "RPBE+D3(0)": 0.51}, "deepest_minimum_over_an_adatom_on_the_perfect_sheet_eV": {"r²SCAN+rVV10": -0.06, "HSE06+D3(BJ)": -0.13, "rev-vdW-DF2": 0.05, "RPBE+D3(0)": 0.2}}, "agreement": {"binding_energy": "The 4 functionals span 0.23 eV (24% of r²SCAN+rVV10's value), and agree on the sign."}, "landing_from_above": {"height_A": 1.99, "nearest_neighbours_A": {"C": [1.87]}, "moment_in_the_guest's_paw_sphere_muB": 0.05, "guest_bader_charge_e": -0.24, "largest_move_of_a_sheet_atom_A": 0.88, "cell_moment_muB": {"r²SCAN+rVV10": 1.0, "HSE06+D3(BJ)": 1.0, "rev-vdW-DF2": 0.82, "RPBE+D3(0)": 0.95}}, "structures": {"about": "Cartesian positions in Å, from r²SCAN+rVV10, of the guest and then of 24 of the sheet's atoms about its way.", "cell": [[14.737, 0.0, 0.0], [-7.368, 12.762, 0.0], [0.0, 0.0, 14.0]], "empty": ["C -1.23 3.56 0.01", "C 0.00 2.94 0.24", "C 2.47 -2.84 0.01", "C 2.55 -1.47 0.24", "C 2.55 1.47 -0.24", "C 3.70 0.72 -0.01", "C 1.23 3.56 0.01", "C 2.47 2.84 -0.01", "C 1.23 4.97 -0.11", "C 3.70 -0.72 0.01", "C 4.92 -1.42 -0.11", "C 4.92 1.42 0.11", "C 3.69 3.55 0.11", "C -2.55 -1.47 0.24", "C -2.55 1.47 -0.24", "C -2.47 2.84 -0.01", "C 0.00 -2.94 -0.24", "C 1.23 -3.56 -0.01", "F -1.50 -0.87 0.83", "F -1.50 0.86 -0.82", "F 0.00 1.73 0.83", "F 1.50 0.86 -0.82", "F 1.50 -0.86 0.83", "F 0.00 -1.73 -0.82"], "landing_from_above": ["Cl 2.15 1.24 2.46", "C -1.23 3.58 0.02", "C -0.06 2.99 0.44", "C 2.49 -2.86 0.01", "C 2.56 -1.54 0.44", "C 2.48 1.43 0.64", "C 3.74 0.69 0.39", "C 1.22 3.58 0.30", "C 2.46 2.89 0.40", "C 1.23 4.98 -0.01", "C 3.71 -0.73 0.29", "C 4.92 -1.43 -0.01", "C 4.92 1.41 0.24", "C 3.68 3.56 0.24", "C -2.55 -1.47 0.19", "C -2.52 1.48 -0.26", "C -2.47 2.85 -0.06", "C 0.02 -2.92 -0.27", "C 1.24 -3.56 -0.07", "F -1.53 -0.89 0.85", "F -1.43 0.87 -0.75", "F -0.21 1.83 1.11", "F 1.50 0.87 -0.16", "F 1.48 -1.10 1.10", "F 0.04 -1.67 -0.76"]}, "notes_on_the_results": {"doubts": ["1 of the proposed minima didn't relax in DFT, and could be lower."]}, "run_times": ["r²SCAN+rVV10 relaxations of the perfect sheet's unit in VASP, at eight lattice constants (2 atoms): 292 s on 8 vCPUs (AMD EPYC).", "r²SCAN+rVV10 relaxation in VASP, with any trials of other spin states, 14 runs (72 to 73 atoms): 692 to 25,892 s each on 16 vCPUs (AMD EPYC, Intel Xeon).", "a search for resting places and paths, by the learned potential PET-MAD-S 1.6 (73 atoms): 1,128 s on 8 vCPUs (Intel Xeon).", "r²SCAN+rVV10 relaxation of one image across its path, in VASP, 63 runs (73 atoms): 513 to 4,820 s each on 16 vCPUs (AMD EPYC, Intel Xeon).", "r²SCAN+rVV10 search for a saddle in VASP, which didn't settle, 4 runs (73 atoms): 4,979 to 26,266 s each on 16 vCPUs (AMD EPYC, Intel Xeon).", "r²SCAN+rVV10 search for a saddle in VASP, with the guest's vibrations and any trials of other spin states there, 3 runs (73 atoms): 2,489 to 7,156 s each on 16 vCPUs (AMD EPYC).", "single points in VASP, with any trials of other spin states, by r²SCAN+rVV10, rev-vdW-DF2, RPBE+D3(0), 3 runs (72 to 73 atoms): 3,523 to 8,521 s each on 16 vCPUs (AMD EPYC, Intel Xeon).", "single points in VASP, with any trials of other spin states, by r²SCAN+rVV10, HSE06+D3(BJ), 3 runs (72 to 73 atoms): 2,343 to 8,259 s each on 32 vCPUs (AMD EPYC, Intel Xeon).", "single points in VASP, with any trials of other spin states, by r²SCAN+rVV10 (72 atoms): 6,742 s on 16 vCPUs (AMD EPYC).", "the guest's vibrations by finite differences, in r²SCAN+rVV10, in VASP (73 atoms): 1,645 s on 16 vCPUs (AMD EPYC).", "single points in VASP, with any trials of other spin states, by r²SCAN+rVV10, rev-vdW-DF2, RPBE+D3(0), 2 runs (1 to 2 atoms): 192 to 544 s each on 8 vCPUs (AMD EPYC).", "single points in VASP, with any trials of other spin states, by r²SCAN+rVV10, HSE06+D3(BJ), 2 runs (1 to 2 atoms): 138 to 360 s each on 8 vCPUs (AMD EPYC, Intel Xeon).", "single points in VASP, with any trials of other spin states, by r²SCAN+rVV10 (1 atoms): 139 s on 8 vCPUs (AMD EPYC).", "r²SCAN+rVV10 relaxation in VASP, with any trials of other spin states (2 atoms): 203 s on 8 vCPUs (Intel Xeon)."]}